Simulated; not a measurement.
{"formula": "Zr6Co2Ga", "space_group": "Immm", "property": "electric field gradients and quadrupole couplings", "method": {"name": "r²SCAN", "program": "dft", "known_error": "In our tests on 74 crystals, none a known magnet or with a U, 83 quadrupole couplings lay typically 10% from the measured ones, but small ones can be far off, and in four salts with nearly degenerate d orbitals Fe's Mössbauer splittings were mostly 1.6 to 3 times too large."}, "notes": ["The gradients are for atoms at rest. Vzz is the tensor's principal value of largest size. A coupling is the size of eQVzz/h, for the isotope's tabulated quadrupole moment Q (Stone, IAEA, INDC(NDS)-0833, 2021). A site's number counts its element's sites in the structure's order.", "The gradients are those of the magnetic state, whose order, uneven filling of the orbitals or slight distortion can give a site a gradient or an asymmetry that the structure's symmetry forbids. Where it makes a site's atoms differ, the largest is given. An NQR line leaves out the hyperfine field of that order, which would split it.", "The remaining notes are on the crystal's structure and ground state.", "r²SCAN puts the magnetic metals Cr, Fe and Co too low in energy beside many of their compounds, so one that has been made can seem unstable, most of all where that element is among its competing phases.", "r²SCAN can give a metal moments that are too large, or that the real one lacks, and can choose the wrong order."], "caution": "Some of these results are doubtful; see the notes after them.", "structure": {"cell": {"a": 8.462, "b": 8.583, "c": 9.688}, "sites": [["Zr", "8l", 0, 0.3009, 0.2329], ["Zr", "8m", 0.1948, 0, 0.1711], ["Zr", "8n", 0.2986, 0.3176, 0], ["Co", "4g", 0, 0.1552, 0], ["Co", "4i", 0, 0, 0.37], ["Ga", "2b", 0, 0.5, 0.5], ["Ga", "2d", 0.5, 0, 0.5]], "relaxed_in": "r²SCAN", "starting_structure": "a calculated one from the Alexandria database"}, "values": {"sites": {"Zr1": {"Vzz_1e21_V_per_m2": 6.6, "asymmetry": 0.58, "isotope": "91Zr", "quadrupole_coupling_size_MHz": 28.1, "highest_NQR_line_MHz": 7.97}, "Zr2": {"Vzz_1e21_V_per_m2": 2.81, "asymmetry": 0.61, "isotope": "91Zr", "quadrupole_coupling_size_MHz": 12.0, "highest_NQR_line_MHz": 3.37}, "Zr3": {"Vzz_1e21_V_per_m2": -10.6, "asymmetry": 0.87, "isotope": "91Zr", "quadrupole_coupling_size_MHz": 45.0, "highest_NQR_line_MHz": 12.2}, "Co1": {"Vzz_1e21_V_per_m2": -4.29, "asymmetry": 0.09, "isotope": "59Co", "quadrupole_coupling_size_MHz": 43.5, "highest_NQR_line_MHz": 9.32}, "Co2": {"Vzz_1e21_V_per_m2": 5.54, "asymmetry": 0.13, "isotope": "59Co", "quadrupole_coupling_size_MHz": 56.3, "highest_NQR_line_MHz": 12.0}, "Ga1": {"Vzz_1e21_V_per_m2": 1.0, "asymmetry": 0.08, "Vzz_axis": "along b", "isotope": "69Ga", "quadrupole_coupling_size_MHz": 4.12, "highest_NQR_line_MHz": 2.06}, "Ga2": {"Vzz_1e21_V_per_m2": -0.94, "asymmetry": 0.66, "Vzz_axis": "along c", "isotope": "69Ga", "quadrupole_coupling_size_MHz": 3.87, "highest_NQR_line_MHz": 2.07}}}, "ground_state": {"method": "r²SCAN", "program": "dft", "energy_above_hull_meV_per_atom": 104, "magnetic_order": "antiferromagnetic"}, "notes_on_the_results": {"notes": ["By Löwdin's projections, Ga1's p orbital along the axis of Vzz holds 0.94 electrons, and the two across it 0.94 each on average; Ga2's p orbital along the axis of Vzz holds 0.95 electrons, and the two across it 0.92 each on average. These counts move charge from anions to cations, so they compare only between sites with like neighbours, and to about 0.03 electron. In our tests an imbalance of under 0.2 electron followed the gradient poorly.", "At Zr1, Zr2, Zr3, Co1 and Co2, a coarser mesh of k-points may change the gradient by up to a quarter, or by 0.04 × 10²¹ V/m² where it is small.", "Where the asymmetry is near 1, Vzz's sign and axis say little."]}, "run_times": {"this_property": ["r²SCAN single point with electric field gradients, 2 runs (18 atoms, spin-polarised): 6.1 min (256 k-points) and 15 min (576 k-points) on 16 vCPUs (Intel Xeon).", "r²SCAN single point (18 atoms, 256 k-points, spin-polarised): 4.7 min on 16 vCPUs (Intel Xeon).", "Together these used 7.0 vCPU-hours."]}}